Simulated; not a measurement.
{"formula": "InVO4", "space_group": "C2/m", "property": "relaxed structure and formation energy", "method": {"name": "r²SCAN", "program": "dft", "known_error": "On oxides and halides in our tests, it missed measured formation enthalpies by 0.07 eV per atom and volumes by 1% on average. Its competing phases and elements may have used one too. Put on one zero, their energies agreed within 0.13 meV per atom in nine of ten, but about one magnetic run in fifty ended in another state."}, "notes": ["A learned potential took the relaxation's first steps, and DFT finished it. No distortion of lower symmetry was looked for, except any that an order of spins or orbitals brings, so the crystal may be unstable against one.", "The hull is built from a list of measured and predicted phases of these elements, in the same method. Most of those were relaxed by a learned potential and then loosely by DFT, which in a few left the potential's cell as it was.", "In our tests the cohesive energies of 22 transition metals missed by 0.4 eV per atom on average, and a compound carries its elements' errors in proportion.", "A label such as In1 counts that element's sites, in the structure's order.", "The formation energy is relative to tetragonal In, bcc V and O₂ molecules.", "A real form can lie above another if it is made at high pressure or temperature. DFT can also misrank two forms, as r²SCAN puts rutile above anatase, and hcp Co above bcc.", "In our tests on thirteen oxides of pentavalent V, the gap in r²SCAN was from 13% narrower than the measured one to 30% wider, and more often wider."], "values": {"formation_energy_eV_per_atom": -2.257, "energy_above_hull_meV_per_atom": 24, "cohesive_energy_eV_per_atom": 5.33, "band_gap_eV": 3.35, "gap_is_direct": false, "least_direct_gap_eV": 3.46, "density_g_per_cm3": 4.6, "volume_Å3_per_atom": 13.81, "magnetic_order": "none", "dimensions_of_bonding": 3, "is_polar": false, "nearest_neighbours_Å": {"V–O": 1.66, "In–O": 2.09}, "neighbours": {"In1 and In2": "6 O at 2.09 to 2.26 Å [InO₆ octahedron, angles 77 to 100°]", "V1 and V2": "4 O at 1.66 to 1.84 Å [VO₄ tetrahedron, uneven bonds, angles 105 to 118°]", "O1": "1 V at 1.84 Å and 3 In (1 at 2.25 and 2 at 2.26 Å)", "O2, O4 and O5": "1 V at 1.66 to 1.68 Å and 1 In at 2.09 to 2.12 Å (V–O–In 155 to 163°)", "O3": "1 V at 1.78 Å and 2 In at 2.16 and 2.19 Å"}, "shortest_distances_of_other_pairs_Å": {"In–In": 3.42, "In–V": 3.49}, "lowest_mixture_of_other_formulas": [{"formula": "InV3O9", "space_group": "C2/c", "share_of_atoms": 0.722, "formation_energy_eV_per_atom": -2.385, "structure_is_from": "Alexandria"}, {"formula": "In2O3", "space_group": "Ia-3", "share_of_atoms": 0.278, "formation_energy_eV_per_atom": -1.851, "structure_is_from": "the Materials Project"}], "energy_above_that_mixture_meV_per_atom": -21}, "measured": ["Measured on InVO4 (phase not stated): density 4.61 g/cm³ (crystalline phase).", "Measured on VInO4 (Cmcm): volume 13.53 Å³/atom (diffraction)."], "structure": {"cell": {"a": 10.305, "b": 9.43, "c": 7.059, "beta": 104.82}, "sites": [["In", "4g", 0, 0.1875, 0], ["In", "4i", 0.2111, 0, 0.3684], ["V", "4h", 0, 0.252, 0.5], ["V", "4i", 0.2732, 0, 0.9051], ["O", "4i", 0.1412, 0, 0.0388], ["O", "4i", 0.2067, 0, 0.6622], ["O", "8j", 0.048, 0.1554, 0.313], ["O", "8j", 0.1324, 0.3498, 0.6078], ["O", "8j", 0.1402, 0.3512, 0.0269]], "relaxed_in": "r²SCAN", "before_relaxation": {"source": "a calculated one from the Materials Project", "space_group": "C2/m", "cell": {"a": 10.328, "b": 9.445, "c": 7.078, "beta": 104.89}, "sites": [["In", "4g", 0, 0.1873, 0], ["In", "4i", 0.2111, 0, 0.3692], ["V", "4h", 0, 0.2516, 0.5], ["V", "4i", 0.2731, 0, 0.9063], ["O", "4i", 0.1409, 0, 0.0394], ["O", "4i", 0.2063, 0, 0.6625], ["O", "8j", 0.0478, 0.1549, 0.3127], ["O", "8j", 0.1332, 0.3498, 0.6084], ["O", "8j", 0.1402, 0.3504, 0.0249]]}}, "notes_on_the_results": {"notes": ["Through its 6 O, In1 shares edges with 3 In, and corners with 6 V. Through its 6 O, In2 shares edges with 2 In, and corners with 6 V. Through its 4 O, each V shares corners with 6 In.", "The crystal lies 24 meV per atom above another structure of this formula, a measured one (COD 2106117) in space group Cmcm. That structure has a formation energy of −2.281 eV per atom and 13.6 Å³ per atom, and is listed with 12 atoms in its primitive cell. On its own mesh of k-points, that structure's gap is 3.6 eV in r²SCAN.", "The relaxed crystal is itself among the listed phases, one from the Materials Project, and the Materials Project or the COD lists a sample in its space group.", "No moments survive from a start with parallel spins.", "The band gap is indirect, from the zone-boundary point k = (1, 0, −0.5) to Γ. The least direct gap lies at a point near k = (0.89, 0, −0.61). Here k is in the reciprocal axes of the conventional cell."]}, "run_times": {"relaxation_and_ground_state": ["r²SCAN single point, 2 runs (24 atoms): 9 s (36 k-points, spin-polarised) and 10 s (120 k-points) on 16 vCPUs (AMD EPYC).", "r²SCAN relaxation (24 atoms, 36 k-points, 6 steps): 9 s on 16 vCPUs (AMD EPYC).", "r²SCAN single point with band energies, 3 runs (24 atoms, 36 k-points): from 9 s (bands at 15 k-points) to 11 s (bands at 75 k-points) on 16 vCPUs (AMD EPYC), summing to 30 s.", "Together these used 15 vCPU-minutes."]}}